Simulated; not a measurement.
{"formula": "C10H18CaCl2N2O4", "space_group": "P2_1/c", "property": "electric field gradients and quadrupole couplings", "method": {"name": "r²SCAN+rVV10", "program": "dft", "known_error": "In our tests on 74 crystals, 83 quadrupole couplings of various elements lay typically 10% from the measured ones, and within 25% four times in five, though small ones can be far off."}, "notes": ["The gradients are for atoms at rest. Vzz is the tensor's principal value of largest size. A coupling is the size of eQVzz/h, for the isotope's tabulated quadrupole moment Q (Stone, IAEA, INDC(NDS)-0833, 2021). A site's number counts its element's sites in the structure's order.", "Our tests had no ²H, and no ¹⁴N in a molecule. Where water or a CH₃, NH₃ or NH₄ group turns, a measured coupling is an average, and can be far smaller.", "The remaining notes are on the crystal's structure and ground state.", "The gap in r²SCAN+rVV10 is typically 20 to 30% too narrow, by our tests."], "caution": "Some of these results are doubtful; see the notes after them.", "structure": {"cell": {"a": 10.581, "b": 9.197, "c": 7.417, "beta": 107.44}, "sites": [["Ca", "2a", 0, 0, 0], ["C", "4e", 0.0906, 0.1393, 0.633], ["C", "4e", 0.2011, 0.1018, 0.5473], ["C", "4e", 0.3306, 0.1812, 0.6454], ["C", "4e", 0.3755, 0.5686, 0.2077], ["C", "4e", 0.3998, 0.078, 0.8053], ["O", "4e", 0.0477, 0.2335, 0.1085], ["O", "4e", 0.052, 0.0404, 0.7212], ["N", "4e", 0.2355, 0.5571, 0.0784], ["H", "4e", 0.1648, 0.1224, 0.396], ["H", "4e", 0.1698, 0.6032, 0.1396], ["H", "4e", 0.2261, 0.606, 0.9493], ["H", "4e", 0.3119, 0.2097, 0.1895], ["H", "4e", 0.3533, 0.0802, 0.9185], ["H", "4e", 0.3896, 0.1914, 0.5477], ["H", "4e", 0.3818, 0.6623, 0.2991], ["H", "4e", 0.4394, 0.585, 0.1181], ["H", "4e", 0.5054, 0.1001, 0.8635], ["Cl", "4e", 0.2551, 0.5877, 0.6718]], "relaxed_in": "r²SCAN+rVV10", "starting_structure": "a measured one from the Crystallography Open Database"}, "values": {"sites": {"Ca": {"Vzz_1e21_V_per_m2": 1.96, "asymmetry": 0.14, "isotope": "43Ca", "quadrupole_coupling_size_MHz": 1.93, "highest_NQR_line_MHz": 0.414}, "C1": {"Vzz_1e21_V_per_m2": 3.86, "asymmetry": 0.26}, "C2": {"Vzz_1e21_V_per_m2": 3.86, "asymmetry": 0.25}, "C3": {"Vzz_1e21_V_per_m2": 1.19, "asymmetry": 0.67}, "C4": {"Vzz_1e21_V_per_m2": 4.09, "asymmetry": 0.17}, "C5": {"Vzz_1e21_V_per_m2": 1.07, "asymmetry": 0.87}, "O1": {"Vzz_1e21_V_per_m2": -13.2, "asymmetry": 0.52, "isotope": "17O", "quadrupole_coupling_size_MHz": 8.19, "highest_NQR_line_MHz": 2.35}, "O2": {"Vzz_1e21_V_per_m2": -12.6, "asymmetry": 0.53, "isotope": "17O", "quadrupole_coupling_size_MHz": 7.83, "highest_NQR_line_MHz": 2.24}, "N": {"Vzz_1e21_V_per_m2": 2.15, "asymmetry": 0.9, "isotope": "14N", "quadrupole_coupling_size_MHz": 1.06, "highest_NQR_line_MHz": 1.04}, "H1": {"Vzz_1e21_V_per_m2": 2.64, "asymmetry": 0.06, "isotope": "2H", "quadrupole_coupling_size_MHz": 0.183, "highest_NQR_line_MHz": 0.14}, "H2": {"Vzz_1e21_V_per_m2": 2.98, "asymmetry": 0.05, "isotope": "2H", "quadrupole_coupling_size_MHz": 0.206, "highest_NQR_line_MHz": 0.157}, "H3": {"Vzz_1e21_V_per_m2": 2.69, "asymmetry": 0.04, "isotope": "2H", "quadrupole_coupling_size_MHz": 0.186, "highest_NQR_line_MHz": 0.141}, "H4": {"Vzz_1e21_V_per_m2": 2.68, "asymmetry": 0.01, "isotope": "2H", "quadrupole_coupling_size_MHz": 0.185, "highest_NQR_line_MHz": 0.139}, "H5": {"Vzz_1e21_V_per_m2": 2.67, "asymmetry": 0.01, "isotope": "2H", "quadrupole_coupling_size_MHz": 0.184, "highest_NQR_line_MHz": 0.139}, "H6": {"Vzz_1e21_V_per_m2": 2.74, "asymmetry": 0.01, "isotope": "2H", "quadrupole_coupling_size_MHz": 0.189, "highest_NQR_line_MHz": 0.143}, "H7": {"Vzz_1e21_V_per_m2": 2.74, "asymmetry": 0.06, "isotope": "2H", "quadrupole_coupling_size_MHz": 0.19, "highest_NQR_line_MHz": 0.145}, "H8": {"Vzz_1e21_V_per_m2": 2.71, "asymmetry": 0.06, "isotope": "2H", "quadrupole_coupling_size_MHz": 0.187, "highest_NQR_line_MHz": 0.143}, "H9": {"Vzz_1e21_V_per_m2": 2.71, "asymmetry": 0.01, "isotope": "2H", "quadrupole_coupling_size_MHz": 0.187, "highest_NQR_line_MHz": 0.141}, "Cl": {"Vzz_1e21_V_per_m2": -1.78, "asymmetry": 0.73, "Vzz_axis": "at 86° to the line to its nearest atom, an H", "isotope": "35Cl", "quadrupole_coupling_size_MHz": 3.51, "highest_NQR_line_MHz": 1.9}}}, "ground_state": {"method": "r²SCAN+rVV10", "program": "dft", "energy_above_hull_meV_per_atom": 113, "magnetic_order": "none"}, "notes_on_the_results": {"notes": ["By Löwdin's projections, Cl's p orbital along the axis of Vzz holds 1.92 electrons, and the two across it 1.88 each on average. These counts move charge from anions to cations, so they compare only between sites with like neighbours, and to about 0.03 electron. In our tests an imbalance of under 0.2 electron followed the gradient poorly.", "Where the asymmetry is near 1, Vzz's sign and axis say little."]}, "run_times": {"this_property": ["r²SCAN+rVV10 single point with electric field gradients (74 atoms, 60 k-points): 26 s on 16 vCPUs (AMD EPYC).", "r²SCAN+rVV10 single point (74 atoms, 60 k-points): 48 s on 16 vCPUs (AMD EPYC).", "Together these used 20 vCPU-minutes."]}}